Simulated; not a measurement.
{"material": "amorphous La₀.₇Be₀.₃O₀.₈₂N₀.₃₅ on GaSb", "family": "amorphous insulators on silicon, germanium and other cubic channels", "design": {"channel": "GaSb", "host": "La", "guest": "Be", "share": 0.3, "nitrogen": 0.3}, "what": "one periodic stack of amorphous La₀.₇Be₀.₃O₀.₈₂N₀.₃₅ and GaSb(001), with two interfaces", "formula": "Be22Ga48La51N29O67Sb40", "method": "A stack is periodic, with two abrupt interfaces on GaSb(001), and has no native oxide, interlayer, hydrogen or fixed charge. Both of the channel's faces end in Ga. The insulator has just enough extra anions to take the electrons of the faces' cut bonds. The insulator was melted and quenched between the faces by the learned potential PET-MAD, with every mass set to 25 u, under restraints that keep the channel whole, its back bonds free of anions, the anions apart and the film unpolarised. Then r²SCAN relaxed it for up to about eight steps at one k-point, with the channel's inner planes held, and lined up the two sides by the potentials at their atoms. The insulator's edges are medians over 6 cells of the glass alone, which PET-MAD quenched and r²SCAN relaxed. They are from PBE0 with 1/ε∞ of exact exchange, in one snapshot of PET-MAD's zero-point and 300 K vibrations. The channel's edges are HSE06's at r²SCAN's lattice, with the valence edge raised as spin–orbit coupling raises r²SCAN's. The code is our DFT code, but for the channel's lattice and spin–orbit shift and the glass's ε∞, which are VASP's.", "check_against_measurements": {"summary": "This method failed its check, against internal photoemission from one group on 12 channels and photoemission from seven groups on silicon. Between channels, a change in the insulator's conduction edge over the channel's valence edge was 0.68 eV off (root mean square), where 0.5 was allowed and predicting no change gives 0.70. A change of insulator was 0.69 eV off for electrons, against 0.64, and 0.87 for holes, against 0.92. Without silica, both were about twice as far off as predicting no change. Against internal photoemission, the conduction edges of insulators other than silica lay 0.5 eV too low on silicon, on average, and 0.5 eV too high on germanium. Barriers for holes were 0.7 eV too high on average, and Al₂O₃'s and HfO₂'s on silicon 0.9 to 2.3 eV too high. Nine of the alloy channels weren't compared, SiGe among them. The channel's gap, which the barrier for electrons subtracts, is unchecked, as are the density, the permittivity and the bonds.", "properties": {}}, "caveats": ["The potential feels no long-range field, and it sets where the ions near the interface end up, and so the interface's dipole. Melting eight pairs again in r²SCAN moved their mean barriers by up to 0.7 eV, and the standard errors leave that out.", "A stack has a gap if r²SCAN gives it over 0.3 eV at its one k-point. The others are averaged in, and the mean is unsound if they are the majority.", "By our own rule, a cell is partly crystallised if its cations' strongest Bragg peak is over half a perfect crystal's. Glassy ones have 0.15 to 0.4 of it, and some lie between.", "The hybrid's gaps of these glasses can miss those of real films by about 2 eV either way. Silica's is 9.9 eV against a measured 8.9 (Afanas'ev and Stesmans, 2000)."], "this_stack": {"electron_barrier_ev": 1.105, "hole_barrier_ev": 1.797, "r2scan_gap_at_one_k_point_ev": 1.01}, "mean_of_all_stacks": {"electron_barrier_ev": 1.613, "hole_barrier_ev": 1.289, "percent_with_a_gap": 60.0}, "partly_crystallised": false, "strongest_bragg_peak_of_the_cations": 0.144, "mean_atom_of_the_channel_faces": {"bonds_to_insulator_anions": 1.938, "bonds_to_insulator_cations": 0.0, "bonds_along_the_face": 0.0, "share_with_under_four_bonds": 0.062}, "largest_force_left_ev_angstrom": 0.087, "quench_ps": 14.4, "structure_from_learned_potential": {"lattice_angstrom": [[12.272, 0.0, 0.0], [0.0, 12.272, 0.0], [0.0, 0.0, 34.673]], "sites_fractional": [["Ga", 0.9924, 0.012, 0.4483], ["Ga", 0.2093, 0.1999, 0.4499], ["Ga", 0.9458, 0.5065, 0.4501], ["Ga", 0.2882, 0.7765, 0.4335], ["Ga", 0.4607, 0.9539, 0.4534], ["Ga", 0.7658, 0.2754, 0.4407], ["Ga", 0.5256, 0.5143, 0.441], ["Ga", 0.7336, 0.7068, 0.4334], ["Sb", 0.1137, 0.374, 0.41], ["Sb", 0.371, 0.1139, 0.4044], ["Sb", 0.1182, 0.8761, 0.402], ["Sb", 0.3757, 0.6138, 0.3974], ["Sb", 0.6269, 0.3764, 0.3937], ["Sb", 0.8744, 0.1273, 0.399], ["Sb", 0.6194, 0.8741, 0.4031], ["Sb", 0.8785, 0.6175, 0.3906], ["Ga", 0.0036, 0.2545, 0.3567], ["Ga", 0.2475, 0.9978, 0.3555], ["Ga", 0.0059, 0.7541, 0.3531], ["Ga", 0.2394, 0.4875, 0.357], ["Ga", 0.4952, 0.2437, 0.3554], ["Ga", 0.7454, 0.9982, 0.3562], ["Ga", 0.5002, 0.7499, 0.3552], ["Ga", 0.747, 0.4961, 0.35], ["Sb", 0.125, 0.125, 0.3097], ["Sb", 0.375, 0.375, 0.3097], ["Sb", 0.125, 0.625, 0.3097], ["Sb", 0.375, 0.875, 0.3097], ["Sb", 0.625, 0.125, 0.3097], ["Sb", 0.875, 0.375, 0.3097], ["Sb", 0.625, 0.625, 0.3097], ["Sb", 0.875, 0.875, 0.3097], ["Ga", 0.0, 0.0, 0.2655], ["Ga", 0.25, 0.25, 0.2655], ["Ga", 0.0, 0.5, 0.2655], ["Ga", 0.25, 0.75, 0.2655], ["Ga", 0.5, 0.0, 0.2655], ["Ga", 0.75, 0.25, 0.2655], ["Ga", 0.5, 0.5, 0.2655], ["Ga", 0.75, 0.75, 0.2655], ["Sb", 0.125, 0.375, 0.2212], ["Sb", 0.375, 0.125, 0.2212], ["Sb", 0.125, 0.875, 0.2212], ["Sb", 0.375, 0.625, 0.2212], ["Sb", 0.625, 0.375, 0.2212], ["Sb", 0.875, 0.125, 0.2212], ["Sb", 0.625, 0.875, 0.2212], ["Sb", 0.875, 0.625, 0.2212], ["Ga", 0.0, 0.25, 0.177], ["Ga", 0.25, 0.0, 0.177], ["Ga", 0.0, 0.75, 0.177], ["Ga", 0.25, 0.5, 0.177], ["Ga", 0.5, 0.25, 0.177], ["Ga", 0.75, 0.0, 0.177], ["Ga", 0.5, 0.75, 0.177], ["Ga", 0.75, 0.5, 0.177], ["Sb", 0.125, 0.125, 0.1327], ["Sb", 0.375, 0.375, 0.1327], ["Sb", 0.125, 0.625, 0.1327], ["Sb", 0.375, 0.875, 0.1327], ["Sb", 0.625, 0.125, 0.1327], ["Sb", 0.875, 0.375, 0.1327], ["Sb", 0.625, 0.625, 0.1327], ["Sb", 0.875, 0.875, 0.1327], ["Ga", 0.9981, 0.0028, 0.0862], ["Ga", 0.2466, 0.2507, 0.0884], ["Ga", 0.9943, 0.5114, 0.087], ["Ga", 0.2468, 0.7526, 0.0871], ["Ga", 0.4974, 0.0012, 0.0888], ["Ga", 0.7491, 0.2534, 0.087], ["Ga", 0.506, 0.4997, 0.0879], ["Ga", 0.7483, 0.7518, 0.0861], ["Sb", 0.1184, 0.3791, 0.0443], ["Sb", 0.3768, 0.1297, 0.0465], ["Sb", 0.131, 0.8883, 0.0411], ["Sb", 0.3772, 0.6237, 0.0439], ["Sb", 0.6329, 0.3832, 0.042], ["Sb", 0.8669, 0.1292, 0.0379], ["Sb", 0.6123, 0.8779, 0.0399], ["Sb", 0.8721, 0.635, 0.0381], ["Ga", 0.9649, 0.2885, 0.995], ["Ga", 0.2763, 0.0026, 0.9957], ["Ga", 0.0099, 0.7651, 0.9956], ["Ga", 0.2958, 0.4551, 0.0027], ["Ga", 0.4984, 0.2561, 0.0013], ["Ga", 0.6839, 0.0518, 0.9989], ["Ga", 0.4438, 0.7825, 0.9951], ["Ga", 0.7698, 0.4825, 0.9893], ["La", 0.3533, 0.0754, 0.6366], ["O", 0.375, 0.3193, 0.5545], ["N", 0.2083, 0.5641, 0.781], ["La", 0.4917, 0.5165, 0.9475], ["O", 0.5736, 0.186, 0.6703], ["O", 0.1669, 0.1991, 0.8403], ["Be", 0.2653, 0.2924, 0.5306], ["La", 0.4907, 0.7827, 0.8714], ["O", 0.6528, 0.3508, 0.9009], ["O", 0.8939, 0.438, 0.6041], ["La", 0.7037, 0.5627, 0.5971], ["O", 0.7943, 0.9854, 0.7967], ["O", 0.7867, 0.3411, 0.7392], ["O", 0.9386, 0.2195, 0.5401], ["O", 0.8544, 0.4426, 0.8353], ["O", 0.1532, 0.8978, 0.5482], ["O", 0.254, 0.5391, 0.9577], ["Be", 0.7048, 0.9801, 0.9065], ["N", 0.6505, 0.7807, 0.6979], ["La", 0.7783, 0.1342, 0.5235], ["N", 0.5594, 0.5846, 0.5498], ["La", 0.4583, 0.0414, 0.933], ["La", 0.266, 0.2707, 0.9289], ["N", 0.3981, 0.2717, 0.6339], ["La", 0.0555, 0.0636, 0.5345], ["Be", 0.7073, 0.7825, 0.6534], ["Be", 0.0821, 0.163, 0.8101], ["La", 0.3961, 0.4327, 0.7672], ["Be", 0.7531, 0.0317, 0.757], ["La", 0.0588, 0.0726, 0.946], ["La", 0.9779, 0.6038, 0.6279], ["Be", 0.1638, 0.0379, 0.688], ["La", 0.847, 0.3866, 0.6749], ["La", 0.2334, 0.3395, 0.6782], ["O", 0.8247, 0.8842, 0.8996], ["O", 0.3968, 0.1729, 0.8865], ["La", 0.4116, 0.0021, 0.7489], ["La", 0.2753, 0.6338, 0.6198], ["O", 0.0938, 0.537, 0.5737], ["N", 0.8061, 0.697, 0.6387], ["La", 0.6841, 0.7517, 0.9489], ["La", 0.9863, 0.5972, 0.8123], ["N", 0.3611, 0.8912, 0.9724], ["O", 0.5017, 0.0098, 0.5012], ["O", 0.1051, 0.1018, 0.4686], ["Be", 0.854, 0.6663, 0.5066], ["O", 0.7963, 0.6474, 0.7826], ["O", 0.3554, 0.9067, 0.8948], ["La", 0.7454, 0.5178, 0.8887], ["O", 0.6097, 0.5137, 0.838], ["O", 0.5535, 0.5434, 0.7428], ["O", 0.0985, 0.13, 0.7677], ["O", 0.1691, 0.9068, 0.8026], ["La", 0.0444, 0.7806, 0.9017], ["La", 0.6794, 0.4409, 0.5017], ["O", 0.9624, 0.9945, 0.5972], ["Be", 0.172, 0.4394, 0.5748], ["O", 0.6164, 0.8257, 0.8189], ["Be", 0.0874, 0.8308, 0.8225], ["La", 0.1284, 0.5949, 0.7167], ["Be", 0.3121, 0.8432, 0.9309], ["O", 0.2463, 0.7404, 0.9221], ["O", 0.0805, 0.9722, 0.8893], ["O", 0.6536, 0.4343, 0.6471], ["O", 0.2875, 0.5263, 0.6799], ["N", 0.4649, 0.6323, 0.6238], ["N", 0.7146, 0.0862, 0.8775], ["O", 0.7885, 0.6694, 0.5454], ["N", 0.5906, 0.1528, 0.973], ["La", 0.6633, 0.9978, 0.6841], ["La", 0.6078, 0.0151, 0.8239], ["N", 0.8326, 0.0457, 0.7181], ["N", 0.3714, 0.8378, 0.4711], ["La", 0.9719, 0.4042, 0.5343], ["Be", 0.204, 0.6578, 0.9515], ["La", 0.6166, 0.2421, 0.7359], ["La", 0.748, 0.2135, 0.9292], ["La", 0.4649, 0.8022, 0.6656], ["O", 0.3038, 0.8339, 0.6252], ["N", 0.9196, 0.979, 0.4951], ["O", 0.956, 0.8824, 0.9609], ["O", 0.0823, 0.2682, 0.9578], ["La", 0.3955, 0.5077, 0.5303], ["O", 0.0814, 0.9427, 0.6938], ["N", 0.0038, 0.2675, 0.6845], ["O", 0.7341, 0.9136, 0.5304], ["O", 0.9327, 0.1711, 0.9038], ["N", 0.6787, 0.2408, 0.4835], ["La", 0.2841, 0.7423, 0.79], ["O", 0.2833, 0.2176, 0.4966], ["O", 0.9655, 0.854, 0.8234], ["La", 0.6057, 0.2729, 0.6098], ["O", 0.4606, 0.9827, 0.6816], ["La", 0.9417, 0.1134, 0.6566], ["O", 0.1299, 0.7201, 0.8397], ["Be", 0.5013, 0.6738, 0.5807], ["N", 0.957, 0.5829, 0.4979], ["O", 0.6704, 0.6977, 0.8863], ["O", 0.5938, 0.9158, 0.9061], ["N", 0.4929, 0.4206, 0.4844], ["O", 0.1629, 0.0759, 0.6452], ["O", 0.7574, 0.9966, 0.953], ["N", 0.3917, 0.3531, 0.976], ["La", 0.8371, 0.8424, 0.5876], ["La", 0.1212, 0.8902, 0.6184], ["La", 0.9817, 0.952, 0.7589], ["O", 0.8576, 0.3871, 0.4676], ["O", 0.4081, 0.8004, 0.7361], ["O", 0.7359, 0.3707, 0.5641], ["La", 0.0554, 0.4817, 0.9539], ["O", 0.2781, 0.6706, 0.5482], ["N", 0.6887, 0.5638, 0.9538], ["La", 0.9843, 0.2874, 0.7507], ["La", 0.0963, 0.6972, 0.5319], ["La", 0.9935, 0.3244, 0.8625], ["La", 0.7153, 0.4666, 0.7871], ["La", 0.2635, 0.5297, 0.8586], ["O", 0.3198, 0.3552, 0.8235], ["O", 0.0127, 0.7517, 0.5865], ["La", 0.4881, 0.2086, 0.5019], ["O", 0.1132, 0.734, 0.6644], ["O", 0.2587, 0.427, 0.6058], ["N", 0.6765, 0.8918, 0.6255], ["La", 0.5793, 0.9711, 0.5709], ["Be", 0.4652, 0.2606, 0.6737], ["O", 0.1784, 0.3739, 0.7414], ["O", 0.8037, 0.2426, 0.6244], ["La", 0.7884, 0.7788, 0.8396], ["O", 0.502, 0.7932, 0.5635], ["O", 0.5017, 0.7143, 0.9497], ["N", 0.6413, 0.6085, 0.4608], ["N", 0.2484, 0.0931, 0.9513], ["Be", 0.8218, 0.3369, 0.595], ["O", 0.3072, 0.1534, 0.7864], ["N", 0.9545, 0.5401, 0.6948], ["La", 0.8961, 0.0393, 0.8562], ["O", 0.9138, 0.6488, 0.8707], ["O", 0.1277, 0.4297, 0.8941], ["O", 0.8114, 0.7679, 0.4798], ["La", 0.8428, 0.6913, 0.7147], ["N", 0.4203, 0.647, 0.8246], ["Be", 0.3468, 0.336, 0.5986], ["O", 0.3984, 0.0211, 0.5786], ["Be", 0.2181, 0.133, 0.7553], ["Be", 0.8537, 0.9228, 0.941], ["N", 0.6116, 0.0538, 0.7545], ["O", 0.9618, 0.1862, 0.8171], ["O", 0.5587, 0.3297, 0.7915], ["O", 0.6099, 0.156, 0.5585], ["Be", 0.4932, 0.5545, 0.8478], ["N", 0.8761, 0.3878, 0.9654], ["N", 0.4384, 0.3327, 0.7106], ["La", 0.5713, 0.7267, 0.7617], ["La", 0.3379, 0.8723, 0.5393], ["Be", 0.269, 0.2426, 0.8165], ["N", 0.0711, 0.6705, 0.9592], ["O", 0.0574, 0.4131, 0.8034], ["La", 0.4992, 0.5043, 0.6782], ["Be", 0.1576, 0.443, 0.7787], ["N", 0.4336, 0.4866, 0.8839], ["N", 0.0144, 0.7635, 0.7357], ["O", 0.4165, 0.9436, 0.8146], ["La", 0.5095, 0.3191, 0.8588], ["O", 0.2506, 0.087, 0.7152], ["La", 0.6199, 0.7397, 0.5106], ["Be", 0.8243, 0.8889, 0.498], ["O", 0.1625, 0.3578, 0.5411], ["La", 0.263, 0.0146, 0.8507], ["Be", 0.0714, 0.814, 0.6981]]}, "structure_after_r2scan": {"lattice_angstrom": [[12.272, 0.0, 0.0], [0.0, 12.272, 0.0], [0.0, 0.0, 34.673]], "sites_fractional": [["Ga", 0.9966, 0.0143, 0.4485], ["Ga", 0.2124, 0.2006, 0.4499], ["Ga", 0.951, 0.5011, 0.4488], ["Ga", 0.2939, 0.7802, 0.4332], ["Ga", 0.4672, 0.9548, 0.4532], ["Ga", 0.7673, 0.2766, 0.4398], ["Ga", 0.53, 0.5136, 0.4399], ["Ga", 0.7365, 0.7074, 0.4328], ["Sb", 0.1161, 0.3725, 0.4098], ["Sb", 0.3714, 0.1129, 0.4045], ["Sb", 0.1198, 0.8764, 0.4027], ["Sb", 0.377, 0.6138, 0.3978], ["Sb", 0.6283, 0.3751, 0.3929], ["Sb", 0.876, 0.1276, 0.3992], ["Sb", 0.6228, 0.8742, 0.4029], ["Sb", 0.8802, 0.6165, 0.3905], ["Ga", 0.0036, 0.2546, 0.3566], ["Ga", 0.2483, 0.9983, 0.3555], ["Ga", 0.0065, 0.7544, 0.3533], ["Ga", 0.2401, 0.4887, 0.3571], ["Ga", 0.494, 0.2427, 0.3556], ["Ga", 0.7472, 0.9994, 0.3561], ["Ga", 0.5016, 0.7512, 0.3553], ["Ga", 0.748, 0.4968, 0.3498], ["Sb", 0.125, 0.125, 0.3097], ["Sb", 0.375, 0.375, 0.3097], ["Sb", 0.125, 0.625, 0.3097], ["Sb", 0.375, 0.875, 0.3097], ["Sb", 0.625, 0.125, 0.3097], ["Sb", 0.875, 0.375, 0.3097], ["Sb", 0.625, 0.625, 0.3097], ["Sb", 0.875, 0.875, 0.3097], ["Ga", 0.0, 0.0, 0.2655], ["Ga", 0.25, 0.25, 0.2655], ["Ga", 0.0, 0.5, 0.2655], ["Ga", 0.25, 0.75, 0.2655], ["Ga", 0.5, 0.0, 0.2655], ["Ga", 0.75, 0.25, 0.2655], ["Ga", 0.5, 0.5, 0.2655], ["Ga", 0.75, 0.75, 0.2655], ["Sb", 0.125, 0.375, 0.2212], ["Sb", 0.375, 0.125, 0.2212], ["Sb", 0.125, 0.875, 0.2212], ["Sb", 0.375, 0.625, 0.2212], ["Sb", 0.625, 0.375, 0.2212], ["Sb", 0.875, 0.125, 0.2212], ["Sb", 0.625, 0.875, 0.2212], ["Sb", 0.875, 0.625, 0.2212], ["Ga", 0.0, 0.25, 0.177], ["Ga", 0.25, 0.0, 0.177], ["Ga", 0.0, 0.75, 0.177], ["Ga", 0.25, 0.5, 0.177], ["Ga", 0.5, 0.25, 0.177], ["Ga", 0.75, 0.0, 0.177], ["Ga", 0.5, 0.75, 0.177], ["Ga", 0.75, 0.5, 0.177], ["Sb", 0.125, 0.125, 0.1327], ["Sb", 0.375, 0.375, 0.1327], ["Sb", 0.125, 0.625, 0.1327], ["Sb", 0.375, 0.875, 0.1327], ["Sb", 0.625, 0.125, 0.1327], ["Sb", 0.875, 0.375, 0.1327], ["Sb", 0.625, 0.625, 0.1327], ["Sb", 0.875, 0.875, 0.1327], ["Ga", 0.9955, 0.0047, 0.0866], ["Ga", 0.2472, 0.2486, 0.0887], ["Ga", 0.9991, 0.507, 0.0871], ["Ga", 0.2477, 0.7502, 0.0877], ["Ga", 0.4988, 0.9997, 0.09], ["Ga", 0.7514, 0.252, 0.0872], ["Ga", 0.5044, 0.5003, 0.0878], ["Ga", 0.7493, 0.7505, 0.086], ["Sb", 0.1219, 0.3746, 0.0427], ["Sb", 0.3753, 0.1231, 0.0476], ["Sb", 0.1303, 0.8866, 0.0437], ["Sb", 0.3706, 0.6174, 0.0427], ["Sb", 0.6326, 0.3802, 0.043], ["Sb", 0.8685, 0.1294, 0.0372], ["Sb", 0.6097, 0.8729, 0.0413], ["Sb", 0.8784, 0.6312, 0.0395], ["Ga", 0.9729, 0.2905, 0.9929], ["Ga", 0.2733, 0.9911, 0.9981], ["Ga", 0.0166, 0.763, 0.9975], ["Ga", 0.2907, 0.449, 0.9998], ["Ga", 0.498, 0.2493, 0.0037], ["Ga", 0.6848, 0.0454, 0.0018], ["Ga", 0.4455, 0.7734, 0.9964], ["Ga", 0.7758, 0.4794, 0.9932], ["La", 0.3595, 0.0721, 0.6385], ["O", 0.3759, 0.3182, 0.5557], ["N", 0.1847, 0.5601, 0.7862], ["La", 0.5123, 0.5006, 0.9503], ["O", 0.5657, 0.1755, 0.6716], ["O", 0.1631, 0.1927, 0.8423], ["Be", 0.2684, 0.2913, 0.5312], ["La", 0.489, 0.768, 0.877], ["O", 0.6355, 0.3539, 0.9105], ["O", 0.8936, 0.4335, 0.6041], ["La", 0.6994, 0.5583, 0.598], ["O", 0.7838, 0.9752, 0.8011], ["O", 0.7795, 0.3349, 0.7399], ["O", 0.9338, 0.2184, 0.5405], ["O", 0.8515, 0.4282, 0.8405], ["O", 0.1552, 0.898, 0.5484], ["O", 0.2362, 0.5144, 0.9523], ["Be", 0.6938, 0.9813, 0.9115], ["N", 0.643, 0.7777, 0.6964], ["La", 0.7773, 0.1295, 0.5206], ["N", 0.5575, 0.5823, 0.5495], ["La", 0.4562, 0.0324, 0.9363], ["La", 0.2699, 0.2616, 0.9321], ["N", 0.3987, 0.2716, 0.6353], ["La", 0.0536, 0.0621, 0.5356], ["Be", 0.705, 0.7828, 0.6524], ["Be", 0.0809, 0.1524, 0.8115], ["La", 0.3896, 0.4205, 0.7707], ["Be", 0.7434, 0.0222, 0.7615], ["La", 0.0563, 0.0691, 0.9471], ["La", 0.9755, 0.6033, 0.6276], ["Be", 0.1616, 0.038, 0.6883], ["La", 0.8483, 0.3806, 0.6749], ["La", 0.2386, 0.3378, 0.6803], ["O", 0.8296, 0.8755, 0.9027], ["O", 0.397, 0.1601, 0.8883], ["La", 0.4042, 0.9946, 0.7512], ["La", 0.2753, 0.626, 0.6192], ["O", 0.0964, 0.5331, 0.5737], ["N", 0.803, 0.6949, 0.6382], ["La", 0.6897, 0.7489, 0.9511], ["La", 0.0056, 0.5706, 0.8249], ["N", 0.3557, 0.8784, 0.9742], ["O", 0.5113, 0.0126, 0.5], ["O", 0.1073, 0.1051, 0.469], ["Be", 0.8558, 0.661, 0.5052], ["O", 0.7647, 0.6488, 0.7819], ["O", 0.3507, 0.8979, 0.8973], ["La", 0.7446, 0.5128, 0.8912], ["O", 0.6084, 0.5036, 0.8395], ["O", 0.5488, 0.5363, 0.746], ["O", 0.0979, 0.1219, 0.7692], ["O", 0.1651, 0.9013, 0.8042], ["La", 0.0263, 0.7834, 0.9033], ["La", 0.6826, 0.4424, 0.5019], ["O", 0.9635, 0.9921, 0.5976], ["Be", 0.1705, 0.4324, 0.5759], ["O", 0.6087, 0.8183, 0.8235], ["Be", 0.0847, 0.829, 0.826], ["La", 0.1199, 0.5969, 0.7185], ["Be", 0.3144, 0.8271, 0.9324], ["O", 0.2765, 0.7106, 0.9212], ["O", 0.0789, 0.9706, 0.8915], ["O", 0.6505, 0.4291, 0.6488], ["O", 0.2842, 0.5302, 0.6811], ["N", 0.4651, 0.6245, 0.6239], ["N", 0.7016, 0.0844, 0.8817], ["O", 0.7889, 0.6573, 0.5437], ["N", 0.5895, 0.1443, 0.976], ["La", 0.6571, 0.9849, 0.6876], ["La", 0.5969, 0.009, 0.828], ["N", 0.8266, 0.0403, 0.7235], ["N", 0.3782, 0.8389, 0.4709], ["La", 0.973, 0.4016, 0.5346], ["Be", 0.2104, 0.644, 0.9504], ["La", 0.6109, 0.233, 0.7379], ["La", 0.7414, 0.2126, 0.933], ["La", 0.4526, 0.788, 0.6703], ["O", 0.3032, 0.8227, 0.6251], ["N", 0.9206, 0.9777, 0.4946], ["O", 0.9544, 0.8814, 0.9644], ["O", 0.0805, 0.2779, 0.9499], ["La", 0.3958, 0.5063, 0.528], ["O", 0.0756, 0.9441, 0.6936], ["N", 0.9915, 0.2531, 0.687], ["O", 0.7373, 0.9077, 0.5303], ["O", 0.9235, 0.1635, 0.9064], ["N", 0.6797, 0.2418, 0.4827], ["La", 0.2768, 0.7337, 0.7932], ["O", 0.2885, 0.2233, 0.4956], ["O", 0.9624, 0.851, 0.8278], ["La", 0.6047, 0.2675, 0.6105], ["O", 0.4556, 0.9689, 0.6841], ["La", 0.9299, 0.1025, 0.6576], ["O", 0.1295, 0.7236, 0.846], ["Be", 0.4997, 0.67, 0.5809], ["N", 0.9598, 0.5785, 0.4966], ["O", 0.6678, 0.6901, 0.8887], ["O", 0.5902, 0.9081, 0.9109], ["N", 0.4953, 0.4214, 0.4835], ["O", 0.1707, 0.07, 0.645], ["O", 0.7543, 0.991, 0.9549], ["N", 0.3934, 0.3469, 0.9769], ["La", 0.8392, 0.84, 0.5871], ["La", 0.1243, 0.8876, 0.619], ["La", 0.9764, 0.9454, 0.7611], ["O", 0.8592, 0.3853, 0.466], ["O", 0.4, 0.7897, 0.7398], ["O", 0.7301, 0.3715, 0.5655], ["La", 0.0354, 0.4937, 0.9472], ["O", 0.279, 0.671, 0.5466], ["N", 0.7013, 0.5634, 0.9569], ["La", 0.9658, 0.2654, 0.7531], ["La", 0.0967, 0.6945, 0.5312], ["La", 0.9931, 0.3078, 0.8647], ["La", 0.7119, 0.4602, 0.7884], ["La", 0.2708, 0.544, 0.8695], ["O", 0.3215, 0.3478, 0.8302], ["O", 0.0146, 0.7495, 0.5863], ["La", 0.4915, 0.2078, 0.5018], ["O", 0.1061, 0.7343, 0.6651], ["O", 0.2541, 0.42, 0.6079], ["N", 0.6868, 0.8981, 0.6258], ["La", 0.5817, 0.9677, 0.5712], ["Be", 0.4645, 0.2568, 0.6749], ["O", 0.1957, 0.3702, 0.7441], ["O", 0.8, 0.2402, 0.6245], ["La", 0.7844, 0.769, 0.8396], ["O", 0.5039, 0.7896, 0.5643], ["O", 0.5083, 0.704, 0.9529], ["N", 0.6442, 0.6084, 0.4598], ["N", 0.2453, 0.0898, 0.9557], ["Be", 0.8198, 0.3333, 0.5947], ["O", 0.3055, 0.1556, 0.7875], ["N", 0.9522, 0.5381, 0.6949], ["La", 0.885, 0.0313, 0.8593], ["O", 0.9043, 0.6449, 0.878], ["O", 0.0844, 0.4741, 0.8814], ["O", 0.8147, 0.7646, 0.4797], ["La", 0.8333, 0.6858, 0.7147], ["N", 0.4181, 0.6386, 0.8261], ["Be", 0.3457, 0.334, 0.5997], ["O", 0.3993, 0.0144, 0.5799], ["Be", 0.2168, 0.1339, 0.7563], ["Be", 0.8521, 0.9195, 0.9438], ["N", 0.6031, 0.0452, 0.7582], ["O", 0.959, 0.167, 0.8191], ["O", 0.5563, 0.3186, 0.7943], ["O", 0.6116, 0.1529, 0.5581], ["Be", 0.4942, 0.5482, 0.8493], ["N", 0.8742, 0.3834, 0.9665], ["N", 0.437, 0.3284, 0.7122], ["La", 0.5667, 0.7178, 0.7667], ["La", 0.3384, 0.8674, 0.5398], ["Be", 0.2674, 0.2381, 0.8199], ["N", 0.0829, 0.6761, 0.9596], ["O", 0.0459, 0.3889, 0.8], ["La", 0.4989, 0.5, 0.6801], ["Be", 0.1489, 0.4327, 0.7795], ["N", 0.4414, 0.4895, 0.888], ["N", 0.0012, 0.7648, 0.7346], ["O", 0.4091, 0.9403, 0.8163], ["La", 0.5065, 0.3148, 0.862], ["O", 0.2484, 0.087, 0.7161], ["La", 0.6211, 0.7357, 0.5106], ["Be", 0.8269, 0.885, 0.4975], ["O", 0.162, 0.3498, 0.5424], ["La", 0.2616, 0.0084, 0.8532], ["Be", 0.0617, 0.8154, 0.6976]]}, "definitions": "The barrier for holes is the channel's valence edge less the insulator's, and that for electrons is the insulator's conduction edge less the channel's. By our own rule, the glass's valence edge passes over one filled level for every 20 anions, which in oxides usually puts it 0.2 to 0.7 eV under the highest, and with nitrogen can put it further. Its conduction edge passes over up to as many empty levels that are spread over fewer than ten atoms.", "run_times": ["r²SCAN and HSE06 on the channel's crystal in our DFT code (8 atoms): 64 s on 16 vCPUs (AMD EPYC).", "melt, quench and vibrations of the glass with PET-MAD, 6 runs (102 atoms): 1,011 to 2,398 s each on 4 vCPUs (AMD EPYC, Intel Xeon).", "r²SCAN relaxation of the glass in our DFT code, 6 runs (102 atoms): 305 to 897 s each on 16 vCPUs (Intel Xeon).", "levels of the glass in our DFT code, once with HSE06 and twice with dielectric-dependent PBE0, 6 runs (102 atoms): 375 to 579 s each on 16 vCPUs (Intel Xeon).", "melt and quench of the insulator on the channel with PET-MAD, 10 runs (257 atoms): 570 to 1,571 s each on 16 vCPUs (AMD EPYC).", "r²SCAN relaxation of the stack in our DFT code, 10 runs (257 atoms): 537 to 1,566 s each on 16 vCPUs (AMD EPYC, Intel Xeon)."]}